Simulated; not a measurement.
{"formula": "YScPd4Ga2", "space_group": "P-6m2", "property": "Bader charges", "method": {"name": "r²SCAN, with Bader's analysis of the density", "program": "our DFT code", "known_error": "In our tests on over 100 crystals, our DFT code's and VASP's mean charges of an element differed by 0.01 e in the median, and by about 0.3 e at most, in perchlorates, where our DFT code's match a calculation with all the electrons."}, "notes": ["A Bader charge is not an oxidation state: in a salt it's usually smaller, and in an alloy it also counts how the atoms share the space.", "Our own script averages the atoms' charges, and gives any maximum of the density on a bond between two like atoms of a non-metal or metalloid to those atoms.", "Electrons between the atoms, as in an electride, count as an atom's unless the density has a maximum there."], "values": {"mean_charges_e": {"Y": 1.77, "Sc": 1.67, "Pd": -0.99, "Ga": 0.26}, "mean_basin_volumes_Å3": {"Y": 15.0, "Sc": 11.2, "Pd": 21.1, "Ga": 15.9}}, "structure": {"cell": {"a": 4.32, "c": 8.804}, "sites": [["Y", "1a", 0, 0, 0], ["Sc", "1d", "1/3", "2/3", 0.5], ["Pd", "2g", 0, 0, 0.3404], ["Pd", "2h", "1/3", "2/3", 0.1765], ["Ga", "2i", "2/3", "1/3", 0.262]], "relaxed_in": "r²SCAN", "starting_structure": "a calculated one from the Open Quantum Materials Database"}, "ground_state": {"method": "r²SCAN", "program": "our DFT code", "energy_above_hull_meV_per_atom": 14, "magnetic_order": "none"}, "run_times": {"this_property": ["Our DFT code, r²SCAN single point with Bader charges (8 atoms, 864 k-points): 31 s on 4 vCPUs (AMD EPYC)."]}}